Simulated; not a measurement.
{"formula": "TiTa2P", "space_group": "Cmcm", "property": "Bader charges", "method": {"name": "r²SCAN, with Bader's analysis of the density", "program": "our DFT code", "known_error": "In our tests on over 100 crystals, our DFT code's and VASP's mean charges of an element differed by 0.01 e in the median, and by about 0.3 e at most, in perchlorates, where our DFT code's match a calculation with all the electrons."}, "notes": ["A Bader charge is not an oxidation state: in a salt it's usually smaller, and in an alloy it also counts how the atoms share the space.", "Our own script averages the atoms' charges, and gives any maximum of the density on a bond between two like atoms of a non-metal or metalloid to those atoms.", "Electrons between the atoms, as in an electride, count as an atom's unless the density has a maximum there.", "The values leave out spin–orbit coupling."], "structure": {"cell": {"a": 3.412, "b": 9.615, "c": 7.901}, "sites": [["Ti", "4c", 0, 0.0437, 0.25], ["Ta", "8f", 0, 0.3572, 0.0541], ["P", "4c", 0, 0.7516, 0.25]], "relaxed_in": "r²SCAN", "starting_structure": "a calculated one from the Alexandria database"}, "values": {"mean_charges_e": {"Ti": 1.19, "Ta": 0.31, "P": -1.82}, "mean_basin_volumes_Å3": {"Ti": 11.2, "Ta": 17.8, "P": 18.0}}, "ground_state": {"method": "r²SCAN", "program": "our DFT code", "energy_above_hull_meV_per_atom": 44, "magnetic_order": "none"}, "run_times": {"this_property": ["Our DFT code, r²SCAN single point with Bader charges (8 atoms, 750 k-points): 41 s on 4 vCPUs (AMD EPYC)."]}}